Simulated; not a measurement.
{"material": "amorphous Si₄O₅N₂", "defect": "Ta in place of Si", "method": "These results are calculated by density functional theory, in the hybrid HSE06 unless a key names another functional. The film is modelled by 6 periodic cells, with no surface, which were chosen from 32 for a low energy, a wide gap and few dangling bonds. First learned NEP potentials quenched them from the melt at about 4 K/ps and a chosen density, with springs against gas molecules, and the learned PET-MAD-S 1.6 annealed those. r²SCAN then aged each by keeping whichever of over 100 local disturbances lowered it, and r²SCAN+rVV10 relaxed it to zero stress. Plain r²SCAN then relaxed its atoms once more. Each site is a random Si atom of a cell. The film only relaxes about the defect, and isn't melted or annealed with it, so an impurity that was there during growth may be bonded otherwise. Our plane-wave PAW DFT code relaxed each charge at fixed volume and spin, first in r²SCAN (500 eV) from distorted starts and from the neighbouring charges' structures, and then in HSE06 (450 eV) from the best of those, at the k-point (¼, ¼, ¼), with Γ too for the band edges. Spin–orbit coupling and zero-point motion are left out. Charged cells have Kumagai and Oba's correction, and vertical levels that of Gake et al., both in our own code, with the film's dielectric constants from perturbation theory in r²SCAN, at Γ in one to three of its cells.", "known_error": "In our tests, mostly on vacancies, H and main-group guests in oxides and nitrides, a site's thermodynamic level in HSE06 moved by 0.05 eV in VASP at the same structures (root mean square), by 0.2 in a cell four times as large, and by 0.2 with 60% more starts, which moved a mean of six sites by 0.1. Most hardly moved, and a few by 1 eV or more. Those starts moved HSE06's vertical levels by 0.4 eV, and formation energies in both HSE06 and r²SCAN by 0.2, apart from two sites in Si₃N₄. Where we compared them, HSE06's gaps of such cells lay from about 1.5 eV under measured ones (SiO₂ and AlN) to about 1 over (Nb₂O₅), so whether a level near an edge is in a real film's gap isn't settled.", "check_against_measurements": "We found no measured level of an identified defect in an amorphous nitride. In HSE06, eleven vertical levels in amorphous oxides were 0.9 eV from measured absorption, photoemission and detrapping energies (root mean square), which misses our bar of 0.6, though an absorption also has the attraction that these leave out. The error in a change was 1.2 eV, against 2.1 for predicting none. HSE06's thermodynamic levels in two silicate glasses failed against redox potentials in melts: under 80% of pairs were in order, and changes were worse than predicting none. A melt compensates each charge and these cells don't, and the errors follow the defect's charge, by about 1 eV for each unit.", "warnings": ["Some of these results are doubtful; see the notes after them."], "definitions": "A level is the Fermi level at which two relaxed charges are equal in energy, whatever barrier lies between them. A vertical level keeps the atoms of its first charge, and has no attraction between electron and hole. Each method's edges are its own highest filled and lowest empty levels of the same cell with nothing added. They can be tail states, and they and the film's own traps can lie on the miscoordinated atoms that a fast quench leaves. U is the level at which a charge gains an electron less that at which it loses one. It is given only at sites where every carrier is on or beside the defect, and the spin on the Ta changes in both steps with no bond between anions made or broken, so its mean needn't be the difference of the mean levels. A carrier counts as spread if under about half of it lies in a sphere of 15 atoms' volume. So small a cell can't hold a shallow, hydrogen-like state. A state with no unpaired electron is spin-restricted. Each method has its own state of each charge, which is the lowest that it found, except that one with a spread carrier has to be 0.7 eV lower to count, and one with a carrier trapped elsewhere 0.5 eV. Charges that weren't tried can be lower, as the film itself can trap further carriers. A bond is any contact within 0.45 Å of the covalent radii's sum that no third atom bridges at over 80°. Formation energies have the Fermi level at the method's own valence edge, and exchange atoms with bcc Ta and Si. They leave out what the glass itself gained, where undoing the defect shows a gain. If the Ta held all the change, its formal valence would be the charge plus 4. An atom's spin or share is that in its Voronoi cell.", "charges_tried": ["+1", "0", "−1"], "site": "2 of 6", "place_angstrom": [5.83, 2.75, 3.75], "bonds_of_the_Si_that_was_there_in_r2scan": "O at 1.60, O at 1.60, O at 1.61, N at 1.72 Å", "the_host_cells_atoms_by_number_of_bonds_in_r2scan": {"N": {"3": 20}, "O": {"2": 50}, "Si": {"4": 40}}, "structure_before_relaxing_made_from_the_r2scan_host": {"lattice_angstrom": [[11.634, -0.256, 0.171], [-0.246, 10.845, -0.217], [0.17, -0.221, 11.274]], "positions_angstrom": {"N1": [8.32, 10.47, 7.7], "N2": [6.98, 2.44, 10.48], "N3": [9.08, 9.71, 2.35], "N4": [3.96, 1.21, 9.97], "N5": [8.33, 8.08, 0.65], "N6": [2.62, 1.89, 1.25], "N7": [1.81, 10.09, 5.14], "N8": [1.41, 1.36, 3.61], "N9": [5.89, -0.08, 9.21], "N10": [10.74, 10.32, 4.77], "N11": [5.42, 3.19, 5.36], "N12": [10.48, 3.26, 8.0], "N13": [1.07, 9.55, 2.85], "N14": [8.21, -0.28, 4.99], "N15": [11.22, 9.08, 0.45], "N16": [10.86, 7.43, 2.22], "N17": [5.6, 4.95, 9.58], "N18": [10.18, 1.37, 3.58], "N19": [5.34, 3.08, 8.09], "N20": [-0.11, 7.8, 4.72], "O21": [5.24, 10.31, 4.9], "O22": [11.15, 0.43, 7.83], "O23": [4.52, 2.61, 2.85], "O24": [7.87, 3.74, 8.15], "O25": [1.38, 0.36, 10.49], "O26": [5.9, 7.86, 4.61], "O27": [11.75, 2.07, 5.91], "O28": [9.12, 4.36, 5.88], "O29": [1.71, 5.86, 5.17], "O30": [5.25, 1.02, 0.85], "O31": [6.88, 5.55, 5.53], "O32": [10.81, 0.75, 0.96], "O33": [8.95, 2.41, 1.3], "O34": [11.31, 6.09, 7.1], "O35": [4.63, 5.37, 6.89], "O36": [10.32, 8.5, 7.99], "O37": [0.43, 4.8, 9.52], "O38": [9.09, 1.88, 6.39], "O39": [10.16, 10.27, 9.82], "O40": [7.41, 8.49, 9.22], "O41": [11.44, 5.17, 3.67], "O42": [3.54, 6.33, 0.11], "O43": [1.93, 2.99, 10.53], "O44": [6.6, 1.35, 3.65], "O45": [4.68, 5.6, 4.21], "O46": [3.8, 8.44, 5.98], "O47": [1.3, 2.67, 8.06], "O48": [5.39, 4.92, 1.01], "O49": [9.62, 3.59, 10.44], "O50": [6.78, 3.88, 3.09], "O51": [9.83, 5.87, 9.06], "O52": [6.67, 6.44, 2.63], "O53": [2.02, 3.88, 3.31], "O54": [6.73, 1.18, 6.71], "O55": [2.93, 9.96, 7.92], "O56": [6.09, 7.11, 11.06], "O57": [4.26, 7.54, 2.4], "O58": [2.06, 6.27, 2.49], "O59": [3.76, 0.11, 2.95], "O60": [8.78, 6.82, 6.79], "O61": [7.9, 4.72, 0.89], "O62": [6.95, 9.66, 11.48], "O63": [6.14, 9.01, 7.02], "O64": [4.24, 1.04, 7.07], "O65": [9.13, 6.36, 4.19], "O66": [6.45, 9.67, 2.68], "O67": [0.09, 3.08, 1.82], "O68": [2.95, 4.62, 8.71], "O69": [2.01, 8.18, 0.84], "O70": [1.51, 8.06, 6.86], "Si71": [2.51, 9.27, 6.49], "Si72": [5.29, 8.89, 5.67], "Si73": [1.54, 2.6, 2.43], "Si74": [11.56, 1.11, 4.63], "Si75": [6.72, -0.16, 4.16], "Si76": [0.34, 9.4, 4.43], "Si77": [10.49, 4.37, 9.31], "Si78": [3.0, 7.06, 1.46], "Si79": [7.26, 8.17, 10.78], "Si80": [9.61, -0.23, 3.99], "Si81": [10.37, 1.9, 1.97], "Si82": [0.77, 6.97, 5.93], "Si83": [4.51, 4.57, 8.3], "Si84": [0.61, 8.67, 1.5], "Si85": [8.27, 3.31, 0.14], "Si86": [5.39, 4.93, 5.53], "Si87": [6.72, 4.99, 1.93], "Si88": [8.46, 5.8, 5.57], "Si89": [2.5, 1.51, 10.84], "Si90": [2.34, -0.09, 3.72], "Si91": [1.65, 3.8, 9.18], "Si92": [5.25, 5.72, 11.05], "Si93": [8.2, 0.55, 6.51], "Si94": [1.43, 5.33, 3.64], "Si95": [11.58, -0.48, 11.16], "Si96": [4.25, 0.28, 8.54], "Si97": [6.59, 3.53, 9.15], "Si98": [11.54, 2.0, 7.51], "Si99": [5.68, 1.1, 10.53], "Si100": [7.59, 9.44, 1.58], "Si101": [9.94, 10.1, 8.23], "Si102": [10.06, 6.89, 7.78], "Si103": [6.86, 9.72, 8.29], "Si104": [9.06, 3.33, 7.1], "Si105": [5.33, 6.9, 3.45], "Si106": [5.42, 2.12, 6.72], "Si107": [4.08, 1.36, 1.93], "Si108": [10.67, 6.61, 3.7], "Si109": [9.84, 8.48, 1.32], "Ta110": [5.83, 2.75, 3.75]}}, "gap_in_hse06_ev": 5.33, "gap_in_r2scan_ev": 4.35, "levels": [{"charges": "+1/0", "above_valence_edge_in_hse06_ev": 3.05, "below_conduction_edge_in_hse06_ev": 2.28, "above_valence_edge_in_r2scan_ev": 2.39}, {"charges": "0/−1", "above_valence_edge_in_hse06_ev": 4.07, "below_conduction_edge_in_hse06_ev": 1.25, "above_valence_edge_in_r2scan_ev": 3.33}], "vertical_levels": [{"from_charge": "+1", "to_charge": "0", "above_valence_edge_in_hse06_ev": 4.39, "below_conduction_edge_in_hse06_ev": 0.93}, {"from_charge": "0", "to_charge": "+1", "above_valence_edge_in_hse06_ev": 1.56, "below_conduction_edge_in_hse06_ev": 3.77}, {"from_charge": "0", "to_charge": "−1", "above_valence_edge_in_hse06_ev": 5.79, "below_conduction_edge_in_hse06_ev": -0.46, "notes_on_hse06": ["Here it lies within the conduction band."]}, {"from_charge": "−1", "to_charge": "0", "above_valence_edge_in_hse06_ev": 0.72, "below_conduction_edge_in_hse06_ev": 4.61}], "u_by_charge_in_hse06_ev": {"0": 1.03}, "states_in_hse06": [{"charge": "+1", "unpaired_electrons": 0, "lowest_of_the_charges_tried_at_fermi_levels": "below 3.05 eV", "formation_energy_in_r2scan_ev": 0.76, "correction_included_in_hse06_ev": 0.52, "bonds_of_the_added_Ta": "O at 1.81, O at 1.81, O at 1.83, N at 1.93 Å", "unpaired_electrons_tried_in_either_method": [0], "starts": {"HSE06": 1, "r²SCAN": 7}, "largest_force_ev_per_angstrom": 0.012, "relaxed_positions_of_atoms_that_moved_over_0.15_angstrom": {"O23": [4.46, 2.67, 2.67], "O44": [6.65, 1.17, 3.53], "O45": [4.83, 5.48, 4.15], "O48": [5.5, 5.02, 1.03], "O50": [7.11, 4.07, 2.95], "O52": [6.75, 6.59, 2.61], "O61": [8.0, 4.86, 0.69], "O66": [6.46, 9.48, 2.72], "Si75": [6.75, -0.34, 4.17], "Si87": [6.91, 5.21, 1.79], "Ta110": [5.96, 2.84, 3.68]}}, {"charge": "0", "unpaired_electrons": 1, "carriers": "on or beside the defect", "lowest_of_the_charges_tried_at_fermi_levels": "above 3.05 eV and below 4.07 eV", "formation_energy_in_r2scan_ev": 3.15, "bonds_of_the_added_Ta": "O at 1.86, O at 1.89, O at 1.90, N at 1.99 Å", "atoms_with_most_spin": [{"atom": "Ta110", "spin": 0.68}], "unpaired_electrons_tried_in_either_method": [1], "starts": {"HSE06": 1, "r²SCAN": 10}, "largest_force_ev_per_angstrom": 0.03, "relaxed_positions_of_atoms_that_moved_over_0.15_angstrom": {"N11": [5.41, 3.28, 5.5], "O23": [4.38, 2.39, 2.98], "O44": [6.76, 1.04, 3.14], "O48": [5.52, 4.96, 1.1], "O50": [7.23, 4.06, 3.09], "O59": [3.68, -0.06, 2.84], "O61": [7.99, 4.83, 0.75], "O66": [6.5, 9.35, 2.75], "Si75": [6.77, -0.29, 4.05], "Si87": [6.92, 5.13, 1.91], "Ta110": [6.06, 2.71, 3.7]}}, {"charge": "−1", "unpaired_electrons": 0, "carriers": "on or beside the defect", "lowest_of_the_charges_tried_at_fermi_levels": "above 4.07 eV", "formation_energy_in_r2scan_ev": 6.47, "correction_included_in_hse06_ev": 0.18, "bonds_of_the_added_Ta": "O at 1.77, O at 1.92, O at 2.01, N at 2.03, Si at 2.55 Å", "other_minima": [{"uncorrected_energy_over_this_in_hse06_ev": 0.89, "unpaired_electrons": 2}], "unpaired_electrons_tried_in_either_method": [0, 2], "starts": {"HSE06": 3, "r²SCAN": 14}, "largest_force_ev_per_angstrom": 0.009, "relaxed_positions_of_atoms_that_moved_over_0.15_angstrom": {"O28": [9.21, 4.47, 6.06], "O44": [6.74, 1.06, 3.21], "O50": [7.96, 3.59, 3.92], "O52": [6.63, 6.28, 2.68], "O61": [7.78, 4.63, 0.94], "O66": [6.51, 9.36, 2.73], "Si75": [6.78, -0.3, 4.05], "Si87": [6.54, 4.77, 2.0], "Ta110": [6.36, 2.88, 3.7]}}], "notes_on_the_results": {"warnings": ["HSE06 often shares a hole between two O in silica, as at five of our six sites of Al there, where spin resonance finds it on one."]}}